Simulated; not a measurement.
{"material": "amorphous Hf₀.₈Si₀.₂O₁.₄₅N₀.₃₆ on monolayer MoTe₂", "family": "amorphous insulators on monolayer channels", "design": {"channel": "MoTe2", "host": "Hf", "guest": "Si", "share": 0.2, "nitrogen": 0.2}, "what": "one periodic stack of amorphous Hf₀.₈Si₀.₂O₁.₄₅N₀.₃₆ and monolayer MoTe₂, with two interfaces", "formula": "Hf40Mo12H8N18O77Si10Te24", "method": "A stack is periodic, with one perfect trigonal prismatic sheet of 12 formula units between the two faces of a film of the insulator. The film was melted and quenched alone by the learned potential PET-MAD, with every mass set to 25 u, and four hydrogens on each face, which extra anions balance (two H₂O in an oxide). Restraints kept it within 21 Å, the anions apart, and each hydrogen on an anion near its face. That potential, with D3's dispersion, laid the sheet on the film and set the stack's height. Then r²SCAN+rVV10 relaxed its atoms for up to about eight steps at Γ, and r²SCAN at one other k-point lined up the sheet and the film's middle by the potentials at their atoms. The insulator's edges are medians over 6 cells of the glass alone, which PET-MAD quenched and r²SCAN relaxed. They are from PBE0 with 1/ε∞ of exact exchange, in one snapshot of PET-MAD's zero-point and 300 K vibrations. The sheet is cut from the 2H crystal, as r²SCAN+rVV10 relaxes that. Its edges are the free sheet's in HSE06, each moved as spin–orbit coupling moves r²SCAN's. The code is our DFT code, but for the crystal, the spin–orbit shifts and the glass's ε∞, which are VASP's.", "check_against_measurements": {"summary": "This method failed its check, against 20 barriers for holes by photoemission on MoS₂ and WS₂ of one or more layers. A change of insulator was 1.31 eV off (root mean square), where 0.5 was allowed and predicting no change gives 1.28. The values were 1.0 eV off, and the worst, one each of TiO₂ and ZnO, 2.5 eV. Three changes of channel on silica were 0.95 eV off, against 0.57. Six conduction edges by internal photoemission were from 0.4 eV too low to 1.4 eV too high. These figures are from before hydrogen was tethered to the anions in the melt. The channel's gap, which the barrier for electrons subtracts, is unchecked, as are the density, the permittivity and the bonds.", "properties": {}}, "caveats": ["The barriers rest on the dipoles of the film's faces, which the potential and the assumed amount of hydrogen set, and the standard errors leave that out. The potential feels no long-range field, and nothing keeps a film unpolarised. So a stack's barriers are for the film's middle, between faces whose own can differ by 2 eV. An insulator that is grown on a sheet may meet it quite differently, and its screening of the sheet's gap isn't included.", "A stack has a gap if r²SCAN gives it over 0.3 eV at its one k-point. The others are averaged in, and the mean is unsound if they are the majority.", "By our own rule, a cell is partly crystallised if its cations' strongest Bragg peak is over half a perfect crystal's. Glassy ones have 0.15 to 0.4 of it, and some lie between.", "The hybrid's gaps of these glasses can miss those of real films by about 2 eV either way. Silica's is 9.9 eV against a measured 8.9 (Afanas'ev and Stesmans, 2000).", "The quick quench leaves defects in some films, such as molecules of water, or silicon with under four anions."], "this_stack": {"electron_barrier_ev": 1.735, "hole_barrier_ev": 2.181, "r2scan_gap_at_one_k_point_ev": 1.521}, "mean_of_all_stacks": {"electron_barrier_ev": 1.583, "hole_barrier_ev": 2.334, "percent_with_a_gap": 100.0}, "partly_crystallised": false, "strongest_bragg_peak_of_the_cations": 0.265, "closest_pair_across_without_hydrogen": {"atoms": "Te–O", "angstrom": 3.16}, "hydrogens_on_no_anion": 0, "oxygens_with_two_or_more_hydrogens": 0, "silicons_with_under_four_anions": 0, "quench_ps": 14.1, "structure_from_learned_potential": {"lattice_angstrom": [[12.271, 0.0, 0.0], [-6.135, 10.627, 0.0], [0.0, 0.0, 25.029]], "sites_fractional": [["Mo", 0.1752, 0.6626, 0.073], ["Te", 0.841, 0.3276, 0.0005], ["Te", 0.8405, 0.3289, 0.1448], ["Mo", 0.3412, 0.9959, 0.0729], ["Te", 0.0092, 0.6632, 0.001], ["Te", 0.0081, 0.6608, 0.1447], ["Mo", 0.1745, 0.1623, 0.0738], ["Te", 0.8423, 0.828, 0.004], ["Te", 0.8408, 0.8269, 0.1461], ["Mo", 0.3409, 0.4955, 0.0729], ["Te", 0.0069, 0.1618, 0.003], ["Te", 0.0086, 0.1633, 0.1458], ["Mo", 0.5074, 0.8284, 0.0731], ["Te", 0.1738, 0.4954, 0.0015], ["Te", 0.175, 0.4961, 0.1449], ["Mo", 0.5072, 0.3287, 0.073], ["Te", 0.1739, 0.9956, 0.0013], ["Te", 0.1756, 0.996, 0.1453], ["Mo", 0.6735, 0.6608, 0.0739], ["Te", 0.3399, 0.328, 0.0009], ["Te", 0.3414, 0.3295, 0.1451], ["Mo", 0.8419, 0.9954, 0.0751], ["Te", 0.5081, 0.6617, 0.0011], ["Te", 0.5069, 0.6624, 0.1446], ["Mo", 0.6745, 0.163, 0.073], ["Te", 0.3418, 0.8294, 0.0008], ["Te", 0.3414, 0.8293, 0.1445], ["Mo", 0.8423, 0.495, 0.0721], ["Te", 0.5073, 0.163, 0.0013], ["Te", 0.5077, 0.162, 0.1444], ["Mo", 0.0094, 0.8287, 0.0742], ["Te", 0.6736, 0.4949, 0.0013], ["Te", 0.6768, 0.4937, 0.1436], ["Mo", 0.0074, 0.3293, 0.0737], ["Te", 0.6766, 0.9947, 0.0027], ["Te", 0.6733, 0.9957, 0.1451], ["O", 0.4983, 0.5732, 0.466], ["O", 0.1568, 0.4218, 0.8694], ["O", 0.2125, 0.7173, 0.8392], ["Hf", 0.3907, 0.2326, 0.7918], ["O", 0.5575, 0.3033, 0.3225], ["O", 0.2291, 0.7994, 0.4194], ["O", 0.5779, 0.3727, 0.6488], ["Hf", 0.2417, 0.9142, 0.8122], ["O", 0.0788, 0.1007, 0.6898], ["Hf", 0.3116, 0.6983, 0.3878], ["O", 0.273, 0.3214, 0.4502], ["O", 0.8274, 0.0539, 0.6856], ["O", 0.3719, 0.2381, 0.5457], ["O", 0.1881, 0.9453, 0.7417], ["O", 0.8174, 0.6329, 0.3328], ["O", 0.8121, 0.656, 0.4361], ["Hf", 0.862, 0.0454, 0.8376], ["O", 0.6089, 0.4581, 0.5485], ["Hf", 0.9668, 0.6958, 0.5687], ["O", 0.1042, 0.1462, 0.5812], ["N", 0.5584, 0.9235, 0.4372], ["Si", 0.8674, 0.1742, 0.5102], ["Hf", 0.5595, 0.7789, 0.474], ["O", 0.5783, 0.4081, 0.7757], ["O", 0.2819, 0.6313, 0.7671], ["O", 0.5618, 0.506, 0.3683], ["Hf", 0.5001, 0.9092, 0.709], ["N", 0.4046, 0.8934, 0.7856], ["Hf", 0.2273, 0.3666, 0.3801], ["O", 0.1596, 0.0455, 0.4888], ["Hf", 0.5557, 0.2621, 0.5829], ["Si", 0.8485, 0.5893, 0.3894], ["O", 0.0941, 0.5335, 0.5649], ["Hf", 0.1395, 0.4075, 0.6024], ["Hf", 0.1855, 0.9501, 0.426], ["Hf", 0.6352, 0.2809, 0.7066], ["O", 0.806, 0.6074, 0.6172], ["Hf", 0.6283, 0.9182, 0.3618], ["O", 0.7506, 0.8323, 0.4793], ["Hf", 0.7805, 0.1345, 0.627], ["Si", 0.0121, 0.4797, 0.3972], ["Hf", 0.7743, 0.8662, 0.6932], ["O", 0.9838, 0.5965, 0.3875], ["N", 0.3637, 0.0021, 0.4886], ["O", 0.3302, 0.316, 0.3438], ["O", 0.5977, 0.8271, 0.5512], ["O", 0.7435, 0.4383, 0.3998], ["O", 0.0289, 0.1267, 0.8781], ["N", 0.9894, 0.1906, 0.4717], ["N", 0.6438, 0.2681, 0.5138], ["N", 0.8343, 0.8981, 0.7814], ["Hf", 0.4391, 0.265, 0.3851], ["O", 0.562, 0.0669, 0.8964], ["O", 0.4597, 0.5195, 0.5879], ["Hf", 0.7121, 0.2721, 0.3526], ["Hf", 0.0324, 0.9793, 0.7601], ["O", 0.7967, 0.5754, 0.8683], ["O", 0.5659, 0.1876, 0.4051], ["O", 0.6806, 0.232, 0.6346], ["Si", 0.0646, 0.0468, 0.6292], ["O", 0.3846, 0.8029, 0.5698], ["O", 0.4526, 0.7303, 0.8425], ["Hf", 0.7968, 0.8767, 0.5596], ["O", 0.7687, 0.4021, 0.286], ["Hf", 0.0159, 0.2337, 0.7093], ["O", 0.1676, 0.9966, 0.6251], ["Hf", 0.2119, 0.7229, 0.622], ["O", 0.5923, 0.5573, 0.2524], ["N", 0.0414, 0.6885, 0.6469], ["O", 0.7005, 0.7564, 0.6227], ["O", 0.2983, 0.0886, 0.384], ["O", 0.9953, 0.1321, 0.7784], ["Hf", 0.1446, 0.265, 0.8316], ["O", 0.2375, 0.5722, 0.6489], ["N", 0.6467, 0.6451, 0.8077], ["O", 0.341, 0.3381, 0.8467], ["O", 0.5846, 0.0895, 0.7261], ["O", 0.9691, 0.2801, 0.6356], ["O", 0.208, 0.1599, 0.7858], ["Hf", 0.4215, 0.4193, 0.5205], ["O", 0.4292, 0.183, 0.7184], ["Hf", 0.2731, 0.0382, 0.5478], ["O", 0.9271, 0.8313, 0.7052], ["O", 0.2294, 0.3785, 0.5427], ["O", 0.9145, 0.81, 0.5433], ["Hf", 0.8378, 0.7384, 0.8328], ["Hf", 0.2855, 0.4994, 0.7157], ["O", 0.891, 0.5284, 0.5217], ["Hf", 0.6859, 0.4278, 0.4818], ["Hf", 0.6551, 0.4886, 0.3056], ["Si", 0.5822, 0.5441, 0.7573], ["O", 0.5713, 0.032, 0.5473], ["O", 0.7885, 0.4552, 0.7184], ["Si", 0.8398, 0.2857, 0.7951], ["N", 0.7496, 0.843, 0.3211], ["Hf", 0.2992, 0.8171, 0.4985], ["O", 0.8884, 0.654, 0.7754], ["Hf", 0.6231, 0.8013, 0.8043], ["N", 0.1349, 0.3845, 0.7645], ["O", 0.5085, 0.3632, 0.455], ["O", 0.3573, 0.6943, 0.464], ["Hf", 0.3094, 0.0169, 0.6773], ["Si", 0.51, 0.5831, 0.4001], ["N", 0.8947, 0.3411, 0.3771], ["O", 0.6063, 0.7353, 0.3969], ["Hf", 0.7739, 0.4726, 0.804], ["O", 0.8139, 0.9868, 0.3969], ["Hf", 0.62, 0.556, 0.6231], ["N", 0.8191, 0.0675, 0.56], ["O", 0.1529, 0.5234, 0.3714], ["N", 0.053, 0.8888, 0.8332], ["O", 0.3748, 0.5583, 0.3774], ["O", 0.9176, 0.9479, 0.6235], ["N", 0.591, 0.8092, 0.7266], ["Hf", 0.8991, 0.1749, 0.3969], ["Hf", 0.1213, 0.5105, 0.8168], ["O", 0.6713, 0.6031, 0.7036], ["O", 0.8752, 0.2657, 0.7354], ["N", 0.3862, 0.0881, 0.8297], ["O", 0.0427, 0.4845, 0.4617], ["N", 0.6922, 0.2692, 0.798], ["O", 0.8767, 0.2178, 0.8405], ["Si", 0.5345, 0.9046, 0.5777], ["O", 0.7669, 0.1553, 0.4629], ["O", 0.5986, 0.9538, 0.636], ["O", 0.0598, 0.2375, 0.3592], ["Si", 0.9812, 0.4641, 0.5204], ["O", 0.4366, 0.4939, 0.7385], ["Hf", 0.1411, 0.202, 0.5041], ["Hf", 0.887, 0.647, 0.6917], ["N", 0.333, 0.8669, 0.6708], ["Hf", 0.5558, 0.074, 0.8181], ["O", 0.9315, 0.4431, 0.811], ["O", 0.1936, 0.348, 0.6675], ["N", 0.1645, 0.8041, 0.5489], ["O", 0.9133, 0.3163, 0.5376], ["O", 0.4104, 0.0923, 0.6076], ["O", 0.7119, 0.1058, 0.3448], ["Hf", 0.8272, 0.8286, 0.4044], ["O", 0.4459, 0.8063, 0.3384], ["Si", 0.3494, 0.7492, 0.8115], ["O", 0.0108, 0.8924, 0.4011], ["O", 0.6725, 0.9887, 0.8232], ["O", 0.781, 0.862, 0.8792], ["Hf", 0.5731, 0.0921, 0.471], ["H", 0.5102, 0.536, 0.2396], ["H", 0.8577, 0.4512, 0.279], ["H", 0.8216, 0.9085, 0.2983], ["H", 0.7063, 0.7645, 0.2977], ["H", 0.3921, 0.4161, 0.8653], ["H", 0.7571, 0.8482, 0.9165], ["H", 0.0631, 0.9463, 0.8651], ["H", 0.6194, 0.043, 0.9111]]}, "structure_after_r2scan": {"lattice_angstrom": [[12.271, 0.0, 0.0], [-6.135, 10.627, 0.0], [0.0, 0.0, 25.029]], "sites_fractional": [["Mo", 0.2508, 0.73, 0.0713], ["Te", 0.9182, 0.3972, 0.9981], ["Te", 0.917, 0.3963, 0.1424], ["Mo", 0.4186, 0.0642, 0.0705], ["Te", 0.0851, 0.7302, 0.9986], ["Te", 0.0842, 0.7293, 0.1431], ["Mo", 0.2495, 0.2294, 0.0708], ["Te", 0.9192, 0.8959, 0.9998], ["Te", 0.9191, 0.8978, 0.1435], ["Mo", 0.4165, 0.5628, 0.0712], ["Te", 0.0852, 0.2316, 0.9987], ["Te", 0.0842, 0.2301, 0.1431], ["Mo", 0.5828, 0.8965, 0.0706], ["Te", 0.2506, 0.5636, 0.9989], ["Te", 0.2502, 0.5629, 0.1431], ["Mo", 0.5842, 0.3973, 0.072], ["Te", 0.2507, 0.0629, 0.9987], ["Te", 0.2516, 0.0634, 0.1426], ["Mo", 0.7518, 0.7307, 0.0721], ["Te", 0.4176, 0.3967, 0.9994], ["Te", 0.4153, 0.3951, 0.1426], ["Mo", 0.9199, 0.0642, 0.0708], ["Te", 0.584, 0.7293, 0.0002], ["Te", 0.5834, 0.7308, 0.1429], ["Mo", 0.7503, 0.2313, 0.0702], ["Te", 0.4155, 0.8956, 0.9987], ["Te", 0.4177, 0.8975, 0.1428], ["Mo", 0.919, 0.5637, 0.0705], ["Te", 0.5837, 0.2331, 0.9987], ["Te", 0.5845, 0.2299, 0.1431], ["Mo", 0.0849, 0.8958, 0.0712], ["Te", 0.7505, 0.5639, 1.0], ["Te", 0.754, 0.5637, 0.1429], ["Mo", 0.0841, 0.3963, 0.0709], ["Te", 0.7523, 0.0633, 0.9994], ["Te", 0.751, 0.064, 0.1418], ["O", 0.4821, 0.5594, 0.4665], ["O", 0.1334, 0.3997, 0.8707], ["O", 0.1915, 0.6963, 0.8409], ["Hf", 0.3703, 0.2145, 0.793], ["O", 0.5481, 0.2966, 0.3213], ["O", 0.2136, 0.7862, 0.419], ["O", 0.5566, 0.3565, 0.6483], ["Hf", 0.2224, 0.8959, 0.8147], ["O", 0.064, 0.0819, 0.6892], ["Hf", 0.2947, 0.685, 0.388], ["O", 0.2514, 0.3149, 0.4534], ["O", 0.805, 0.0317, 0.6878], ["O", 0.3569, 0.225, 0.5459], ["O", 0.1706, 0.9248, 0.7439], ["O", 0.8034, 0.6376, 0.342], ["O", 0.7984, 0.6402, 0.4439], ["Hf", 0.8402, 0.0242, 0.8373], ["O", 0.5887, 0.4443, 0.5477], ["Hf", 0.947, 0.6794, 0.5683], ["O", 0.1002, 0.1011, 0.577], ["N", 0.5462, 0.9125, 0.4377], ["Si", 0.847, 0.1587, 0.5129], ["Hf", 0.5449, 0.7663, 0.4741], ["O", 0.5595, 0.3904, 0.7756], ["O", 0.2611, 0.6117, 0.768], ["O", 0.5446, 0.4939, 0.3681], ["Hf", 0.4801, 0.8888, 0.7105], ["N", 0.3851, 0.8746, 0.7878], ["Hf", 0.2094, 0.3549, 0.3818], ["O", 0.1487, 0.0371, 0.4832], ["Hf", 0.5306, 0.2438, 0.5828], ["Si", 0.8355, 0.5802, 0.3948], ["O", 0.0792, 0.5218, 0.5647], ["Hf", 0.1165, 0.3919, 0.6042], ["Hf", 0.1737, 0.9383, 0.4237], ["Hf", 0.6125, 0.2629, 0.7066], ["O", 0.7861, 0.5922, 0.6165], ["Hf", 0.6123, 0.905, 0.3616], ["O", 0.7349, 0.8168, 0.4797], ["Hf", 0.7598, 0.1178, 0.6314], ["Si", 0.9959, 0.4653, 0.3986], ["Hf", 0.7529, 0.8452, 0.6943], ["O", 0.968, 0.5827, 0.3895], ["N", 0.3399, 0.9873, 0.4893], ["O", 0.3115, 0.3018, 0.3468], ["O", 0.5799, 0.8152, 0.5509], ["O", 0.7259, 0.4291, 0.3988], ["O", 0.0037, 0.1029, 0.8787], ["N", 0.9659, 0.1684, 0.4744], ["N", 0.6235, 0.2538, 0.5145], ["N", 0.8152, 0.8771, 0.7815], ["Hf", 0.426, 0.2512, 0.3829], ["O", 0.5635, 0.0717, 0.8969], ["O", 0.4393, 0.5052, 0.5877], ["Hf", 0.6989, 0.2606, 0.352], ["Hf", 0.0134, 0.9581, 0.7604], ["O", 0.778, 0.5549, 0.8674], ["O", 0.5547, 0.179, 0.4052], ["O", 0.6564, 0.212, 0.6358], ["Si", 0.0455, 0.0167, 0.6306], ["O", 0.3647, 0.7865, 0.5704], ["O", 0.4296, 0.708, 0.8438], ["Hf", 0.7784, 0.8627, 0.5599], ["O", 0.7661, 0.4035, 0.2888], ["Hf", 0.0002, 0.2138, 0.7099], ["O", 0.1421, 0.9589, 0.6303], ["Hf", 0.1919, 0.705, 0.6224], ["O", 0.598, 0.5521, 0.2516], ["N", 0.0195, 0.6675, 0.6461], ["O", 0.6805, 0.7394, 0.6219], ["O", 0.2886, 0.0732, 0.3804], ["O", 0.9763, 0.1109, 0.7784], ["Hf", 0.1213, 0.2439, 0.833], ["O", 0.2154, 0.5549, 0.6509], ["N", 0.6268, 0.6254, 0.8083], ["O", 0.3188, 0.3179, 0.8479], ["O", 0.5616, 0.0691, 0.7264], ["O", 0.9506, 0.2596, 0.6366], ["O", 0.1883, 0.1407, 0.7864], ["Hf", 0.4002, 0.4029, 0.5208], ["O", 0.4098, 0.1667, 0.7197], ["Hf", 0.2419, 0.0207, 0.5501], ["O", 0.9103, 0.8143, 0.7041], ["O", 0.2025, 0.3492, 0.5484], ["O", 0.9013, 0.8005, 0.5459], ["Hf", 0.818, 0.7182, 0.834], ["Hf", 0.2652, 0.4815, 0.7163], ["O", 0.8728, 0.5109, 0.5216], ["Hf", 0.6639, 0.4125, 0.4814], ["Hf", 0.6504, 0.4843, 0.309], ["Si", 0.5618, 0.5254, 0.7574], ["O", 0.5471, 0.0158, 0.5475], ["O", 0.7682, 0.4378, 0.7172], ["Si", 0.8214, 0.2672, 0.7922], ["N", 0.7332, 0.8326, 0.3192], ["Hf", 0.2798, 0.8039, 0.4991], ["O", 0.8679, 0.6373, 0.775], ["Hf", 0.5998, 0.7787, 0.8064], ["N", 0.1154, 0.3646, 0.7656], ["O", 0.4864, 0.3459, 0.4538], ["O", 0.343, 0.6837, 0.4637], ["Hf", 0.292, 0.9972, 0.6793], ["Si", 0.4928, 0.57, 0.4007], ["N", 0.8772, 0.3263, 0.3791], ["O", 0.5902, 0.7221, 0.3967], ["Hf", 0.7557, 0.4548, 0.8026], ["O", 0.7976, 0.9693, 0.3971], ["Hf", 0.5997, 0.5393, 0.6226], ["N", 0.798, 0.0533, 0.5633], ["O", 0.1355, 0.5085, 0.3721], ["N", 0.0329, 0.8696, 0.8341], ["O", 0.3577, 0.5453, 0.3782], ["O", 0.8964, 0.9338, 0.6246], ["N", 0.57, 0.7872, 0.7281], ["Hf", 0.8792, 0.1571, 0.3991], ["Hf", 0.1015, 0.4903, 0.8181], ["O", 0.6509, 0.5863, 0.7036], ["O", 0.8557, 0.246, 0.7324], ["N", 0.3687, 0.0701, 0.8302], ["O", 0.028, 0.4688, 0.4627], ["N", 0.674, 0.2509, 0.7956], ["O", 0.8601, 0.1998, 0.8373], ["Si", 0.5143, 0.8897, 0.5782], ["O", 0.7486, 0.1426, 0.4652], ["O", 0.5773, 0.9355, 0.637], ["O", 0.0417, 0.2217, 0.3632], ["Si", 0.9651, 0.45, 0.521], ["O", 0.4159, 0.4749, 0.7392], ["Hf", 0.1208, 0.1834, 0.5036], ["Hf", 0.8664, 0.6277, 0.6908], ["N", 0.3141, 0.8472, 0.6723], ["Hf", 0.539, 0.0578, 0.8188], ["O", 0.9129, 0.4242, 0.8078], ["O", 0.1742, 0.3308, 0.6682], ["N", 0.1453, 0.7899, 0.55], ["O", 0.8997, 0.3033, 0.5396], ["O", 0.3831, 0.0749, 0.608], ["O", 0.6968, 0.0929, 0.3453], ["Hf", 0.8105, 0.81, 0.4026], ["O", 0.4299, 0.793, 0.3392], ["Si", 0.3277, 0.7291, 0.8127], ["O", 0.9939, 0.8752, 0.4012], ["O", 0.6515, 0.9689, 0.8234], ["O", 0.7555, 0.8379, 0.879], ["Hf", 0.5531, 0.0778, 0.4715], ["H", 0.5195, 0.537, 0.2366], ["H", 0.8547, 0.4508, 0.2809], ["H", 0.8059, 0.9006, 0.2976], ["H", 0.6914, 0.7567, 0.2944], ["H", 0.3693, 0.3965, 0.8665], ["H", 0.721, 0.8196, 0.9149], ["H", 0.0411, 0.9268, 0.8659], ["H", 0.6336, 0.065, 0.9101]]}, "definitions": "The barrier for holes is the channel's valence edge less the insulator's, and that for electrons is the insulator's conduction edge less the channel's. By our own rule, the glass's valence edge passes over one filled level for every 20 anions, which in oxides usually puts it 0.2 to 0.7 eV under the highest, and with nitrogen can put it further. Its conduction edge passes over up to as many empty levels that are spread over fewer than ten atoms.", "run_times": ["r²SCAN and HSE06 on the channel in our DFT code, 2 runs (3 to 12 atoms): 17 to 235 s each on 16 vCPUs (AMD EPYC, Intel Xeon).", "melt, quench and vibrations of the glass with PET-MAD, 6 runs (99 atoms): 924 to 2,653 s each on 4 vCPUs (AMD EPYC, Intel Xeon).", "r²SCAN relaxation of the glass in our DFT code, 6 runs (99 atoms): 152 to 981 s each on 16 vCPUs (AMD EPYC, Intel Xeon).", "levels of the glass in our DFT code, once with HSE06 and twice with dielectric-dependent PBE0, 6 runs (99 atoms): 371 to 793 s each on 16 vCPUs (AMD EPYC, Intel Xeon).", "melt and quench of the film with PET-MAD, 16 runs (153 atoms): 933 to 1,965 s each on 4 vCPUs (AMD EPYC, Intel Xeon).", "relaxation of the sheet on the film with PET-MAD and D3, 16 runs (189 atoms): 370 to 1,001 s each on 4 vCPUs (AMD EPYC, Intel Xeon).", "r²SCAN+rVV10 relaxation of the stack in our DFT code, 16 runs (189 atoms): 131 to 478 s each on 16 vCPUs (AMD EPYC, Intel Xeon)."]}